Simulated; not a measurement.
{"formula": "Mg3Rh2Ag2", "space_group": "Cmmm", "property": "relaxed structure and formation energy", "method": {"name": "r²SCAN", "program": "dft", "known_error": "On alloys and other crystals with few anions or none in our tests, it missed measured formation enthalpies by 0.05 eV per atom and volumes by 1.5% on average. Its competing phases and elements may have used any of our builds. Put on one zero, their energies agreed within 0.13 meV per atom in nine of ten, but about one magnetic run in fifty ended in another state."}, "notes": ["A learned potential took the relaxation's first steps, and DFT finished it. No distortion of lower symmetry was looked for, except any that an order of spins or orbitals brings, so the crystal may be unstable against one.", "The hull is built from a list of measured and predicted phases of these elements, in the same method. Most of those were relaxed by a learned potential and then loosely by DFT, which in a few left the potential's cell as it was.", "In our tests the cohesive energies of 22 transition metals missed by 0.4 eV per atom on average, and a compound carries its elements' errors in proportion.", "The states at the Fermi level are averaged over about 0.1 eV.", "A label such as Mg1 counts that element's sites, in the structure's order.", "The formation energy is relative to hcp Mg, fcc Rh and fcc Ag.", "Our list of phases has no other structure of this formula, so none was compared."], "structure": {"cell": {"a": 3.143, "b": 23.448, "c": 3.128}, "sites": [["Mg", "2a", 0, 0, 0], ["Mg", "4i", 0, 0.1264, 0], ["Rh", "4j", 0, 0.4341, 0.5], ["Ag", "4j", 0, 0.2989, 0.5]], "relaxed_in": "r²SCAN", "before_relaxation": {"source": "a calculated one from the Alexandria database", "space_group": "Cmmm", "cell": {"a": 3.187, "b": 23.591, "c": 3.154}, "sites": [["Mg", "2a", 0, 0, 0], ["Mg", "4i", 0, 0.1266, 0], ["Rh", "4j", 0, 0.434, 0.5], ["Ag", "4j", 0, 0.2992, 0.5]]}}, "values": {"formation_energy_eV_per_atom": -0.311, "energy_above_hull_meV_per_atom": 63, "cohesive_energy_eV_per_atom": 3.42, "band_gap_eV": 0.0, "states_at_fermi_level_per_eV_per_atom": 0.3, "unenhanced_sommerfeld_coefficient_mJ_per_K2_per_mol_of_atoms": 0.72, "density_g_per_cm3": 7.12, "volume_Å3_per_atom": 16.47, "magnetic_order": "none", "dimensions_of_bonding": 3, "is_polar": false, "nearest_neighbours_Å": {"Mg–Rh": 2.63, "Ag–Ag": 2.78}, "neighbours": {"Mg1": "8 Rh at 2.70 Å and 6 Mg (2 at 2.96, 2 at 3.13 and 2 at 3.14 Å)", "Mg2": "4 Rh at 2.63 Å, 4 Ag at 2.83 Å and 5 Mg (1 at 2.96, 2 at 3.13 and 2 at 3.14 Å)", "Rh": "8 Mg (4 at 2.63 and 4 at 2.70 Å), 5 Rh (1 at 3.09, 2 at 3.13 and 2 at 3.14 Å) and 1 Ag at 3.17 Å", "Ag": "6 Ag (2 at 2.78, 2 at 3.13 and 2 at 3.14 Å), 4 Mg at 2.83 Å and 1 Rh at 3.17 Å"}, "lowest_mixture_of_other_formulas": [{"formula": "Mg3Rh2Ag", "space_group": "Cmmm", "share_of_atoms": 0.857, "formation_energy_eV_per_atom": -0.437, "structure_is_from": "Alexandria"}, {"formula": "Ag", "share_of_atoms": 0.143}], "energy_above_that_mixture_meV_per_atom": 63}, "notes_on_the_results": {"notes": ["No lower state came from starting with parallel spins."]}, "run_times": {"relaxation_and_ground_state": ["The learned potential PET-MAD, first guess at the structure, which DFT may not use (7 atoms): 12 s on 4 vCPUs (AMD EPYC).", "r²SCAN single point, 5 runs (7 atoms): from 7 s (256 k-points, light settings) to 17 s (960 k-points) on 4 vCPUs (AMD EPYC), summing to 63 s.", "r²SCAN relaxation (7 atoms, 324 k-points, 4 steps): 15 s on 4 vCPUs (AMD EPYC).", "r²SCAN relaxation (7 atoms, 960 k-points, 4 steps): 12 s on 16 vCPUs (AMD EPYC).", "r²SCAN single point with band energies (7 atoms, 400 k-points, bands at 311 k-points): 9 s on 16 vCPUs (AMD EPYC).", "Together these used 12 vCPU-minutes."]}}